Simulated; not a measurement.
{"formula": "BaZnIrO5", "space_group": "C2/c", "property": "effective masses", "method": {"name": "r²SCAN without spin–orbit coupling or phonons, as the bare bands' conductivity masses, averaged over each edge's carriers at 300 K", "program": "The DFT code and BoltzTraP2 26.3.1", "known_error": "We have no test on magnets or on bands as narrow as its holes', whose masses depend strongly on the functional, and whose real carriers often hop as small polarons."}, "notes": ["A carrier's mass is the harmonic mean over directions.", "The distance to the next band is the least at one k-point, among the states within 0.1 eV of the edge.", "Spin–orbit coupling on its heavy atoms can change the masses markedly.", "The moments are held in their order, which a real crystal may have lost at 300 K. Another order, even of nearly the same energy, can halve or double a heavy mass.", "The remaining notes are on the crystal's structure and ground state.", "With spin–orbit coupling a gap in r²SCAN is usually too narrow, so it needn't be nearer the real one than the gap without.", "The magnetic orders were compared without spin–orbit coupling, which is strong on Ir, and can change which is lowest.", "r²SCAN can choose the wrong magnetic order, or give one to a crystal that really has none."], "caution": "Some of these results are doubtful; see the notes after them.", "structure": {"cell": {"a": 6.811, "b": 9.579, "c": 7.312, "beta": 111.02}, "sites": [["Ba", "4e", 0, 0.3386, 0.25], ["Zn", "4e", 0, 0.691, 0.25], ["Ir", "4a", 0, 0, 0], ["O", "4e", 0, 0.0591, 0.25], ["O", "8f", 0.0928, 0.1858, 0.5896], ["O", "8f", 0.2111, 0.4361, 0.9287]], "relaxed_in": "r²SCAN", "starting_structure": "a calculated one from the Alexandria database"}, "values": {"electron_mass_mₑ": 1.7, "electron_masses_by_direction_mₑ": {"along c": 0.68, "normal to the bc plane": 4.9, "along b": 7.6}, "electron_density_of_states_mass_mₑ": 3.0, "effective_density_of_conduction_states_at_300_K_per_cm3": 1.3e+20, "distance_to_the_next_conduction_band_of_its_spin_eV": 0.0, "hole_mass_mₑ": 5.0, "hole_masses_by_direction_mₑ": {"along b": 2.7, "along a": 5.2, "normal to the ab plane": 23}, "hole_density_of_states_mass_mₑ": 11, "effective_density_of_valence_states_at_300_K_per_cm3": 9e+20, "distance_to_the_next_valence_band_of_its_spin_eV": 0.0}, "ground_state": {"method": "r²SCAN", "program": "dft", "energy_above_hull_meV_per_atom": 61, "magnetic_order": "antiferromagnetic"}, "notes_on_the_results": {"notes": ["Two bands of one spin meet at the valence top, to within 5 meV.", "The gap of these bands, 0.50 eV, is well under HSE06's, 1.56, but HSE06 can overstate the gaps of such compounds, so either may be the nearer.", "The real crystal may be a metal, without these band edges.", "The magnetic cell is twice as large as the crystal's primitive cell. That folds the bands, so the next band can be the same one, brought from another wavevector.", "The remaining notes are on the crystal's structure and ground state.", "The ground state's band edges weren't searched for again with spin–orbit coupling, so its gap with that may be too wide.", "Without a U, the gap in r²SCAN of a compound with moments on an open d shell can be several times too narrow."]}, "run_times": {"this_property": ["r²SCAN single point with band energies, 7 runs (32 atoms, 96 k-points, spin-polarised): from 20 s (bands at 1 k-point) to 2.0 min (bands at 320 k-points) on 16 vCPUs (AMD EPYC), summing to 8.0 min.", "BoltzTraP2, band interpolation and Boltzmann transport (32 atoms, 20 bands, 555 irreducible k-points): 24 s on 4 vCPUs (Intel Xeon).", "Together these used 2.2 vCPU-hours."]}}